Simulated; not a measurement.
{"formula": "Lu2Ge2O7", "space_group": "P4_12_12", "property": "Raman spectrum", "method": {"name": "harmonic modes at Γ, from force constants, Born charges and Raman tensors by perturbation theory in r²SCAN, with Placzek's formula for a powder's areas at 532 nm and 300 K, off resonance", "program": "The DFT code, with our own scripts for the modes, their symmetries and their areas", "known_error": "In our tests on 40 insulators, half of 110 measured Raman lines were met within 1.4%, and nine in ten within 7%; the line of largest area was the one that is measured strongest in 8 of 10 crystals (whose spectra we took from memory), and no efficiency was set against a measured one."}, "notes": ["Strongest means of largest area. Widths aren't calculated, and a narrow line may stand taller.", "Only a few kinds of bond are examined in naming a mode's motion, so it may also stretch others.", "The remaining notes are on the crystal's structure and ground state.", "A real form can lie above another if it is made at high pressure or temperature. DFT can also misrank two forms, as r²SCAN puts rutile above anatase, and hcp Co above bcc.", "The gap in r²SCAN is typically 20 to 30% too narrow, by our tests."], "structure": {"cell": {"a": 6.726, "c": 12.235}, "sites": [["Lu", "8b", 0.1271, 0.3559, 0.1143], ["Ge", "8b", 0.101, 0.1496, 0.6322], ["O", "4a", 0.8045, 0.8045, 0], ["O", "8b", 0.0362, 0.0783, 0.871], ["O", "8b", 0.0646, 0.6624, 0.1793], ["O", "8b", 0.1429, 0.3216, 0.2938]], "relaxed_in": "r²SCAN", "starting_structure": "a calculated one from the Materials Project"}, "values": {"lines_allowed_by_symmetry": 81, "strongest_line_cm-1": 846, "strongest_line_percent_of_area": 29, "strongest_line_efficiency_1e-9_per_cm_per_sr": 100, "total_efficiency_1e-9_per_cm_per_sr": 360, "lines": [{"frequency_cm-1": 60, "symmetry": "B1", "area_percent_of_strongest": "<1", "kinetic_energy_and_motion": "Lu 68%, Ge 18%"}, {"frequency_cm-1": 67, "symmetry": "B2", "area_percent_of_strongest": 1, "kinetic_energy_and_motion": "Lu 71%, Ge 18%"}, {"frequency_cm-1": 67, "symmetry": "A1", "area_percent_of_strongest": "<1", "kinetic_energy_and_motion": "Lu 66%, Ge 21%"}, {"frequency_cm-1": 80, "symmetry": "E", "area_percent_of_strongest": "<1", "kinetic_energy_and_motion": "Lu 69%, Ge 18%"}, {"frequency_cm-1": 93, "symmetry": "B1", "area_percent_of_strongest": "<1", "kinetic_energy_and_motion": "Lu 74%, O 19%"}, {"frequency_cm-1": 96, "symmetry": "E", "area_percent_of_strongest": 3, "kinetic_energy_and_motion": "Lu 58%, Ge 26%, O 16%"}, {"frequency_cm-1": 101, "symmetry": "A1", "area_percent_of_strongest": "<1", "kinetic_energy_and_motion": "Lu 92%"}, {"frequency_cm-1": 103, "symmetry": "E", "area_percent_of_strongest": 4, "kinetic_energy_and_motion": "Lu 73%, Ge 16%"}, {"frequency_cm-1": 110, "symmetry": "E", "area_percent_of_strongest": 3, "kinetic_energy_and_motion": "Lu 86%"}, {"frequency_cm-1": 115, "symmetry": "B2", "area_percent_of_strongest": 2, "kinetic_energy_and_motion": "Lu 57%, Ge 27%, O 16%"}, {"frequency_cm-1": 116, "symmetry": "A1", "area_percent_of_strongest": 5, "kinetic_energy_and_motion": "Lu 90%"}, {"frequency_cm-1": 116, "symmetry": "B1", "area_percent_of_strongest": 2, "kinetic_energy_and_motion": "Lu 58%, Ge 25%, O 18%"}, {"frequency_cm-1": 133, "symmetry": "E", "area_percent_of_strongest": 2, "kinetic_energy_and_motion": "Lu 71%, Ge 17%"}, {"frequency_cm-1": 141, "symmetry": "E", "area_percent_of_strongest": "<1", "kinetic_energy_and_motion": "O 73%; bends Ge₂O₇ groups"}, {"frequency_cm-1": 144, "symmetry": "B1", "area_percent_of_strongest": "<1", "kinetic_energy_and_motion": "Ge 68%, O 31%; shifts Ge₂O₇ groups"}, {"frequency_cm-1": 148, "symmetry": "E", "area_percent_of_strongest": "<1", "kinetic_energy_and_motion": "Lu 39%, Ge 34%, O 28%"}, {"frequency_cm-1": 153, "symmetry": "B2", "area_percent_of_strongest": "<1", "kinetic_energy_and_motion": "Lu 76%"}, {"frequency_cm-1": 163, "symmetry": "B1", "area_percent_of_strongest": "<1", "kinetic_energy_and_motion": "Lu 60%, O 36%"}, {"frequency_cm-1": 167, "symmetry": "A1", "area_percent_of_strongest": 2, "kinetic_energy_and_motion": "O 68%, Ge 31%; bends Ge₂O₇ groups"}, {"frequency_cm-1": 169, "symmetry": "E", "area_percent_of_strongest": "<1", "kinetic_energy_and_motion": "O 66%, Ge 18%, Lu 16%"}, {"frequency_cm-1": 179, "symmetry": "B2", "area_percent_of_strongest": 4, "kinetic_energy_and_motion": "O 57%, Lu 26%, Ge 17%"}, {"frequency_cm-1": 187, "symmetry": "E", "area_percent_of_strongest": "<1", "kinetic_energy_and_motion": "Ge 38%, O 34%, Lu 29%"}, {"frequency_cm-1": 189, "symmetry": "B2", "area_percent_of_strongest": 1, "kinetic_energy_and_motion": "O 54%, Ge 32%; bends Ge₂O₇ groups"}, {"frequency_cm-1": 198, "symmetry": "A1", "area_percent_of_strongest": 3, "kinetic_energy_and_motion": "O 47%, Ge 27%, Lu 26%"}, {"frequency_cm-1": 201, "symmetry": "B1", "area_percent_of_strongest": 1, "kinetic_energy_and_motion": "O 75%, Ge 16%"}, {"frequency_cm-1": 206, "symmetry": "E", "area_percent_of_strongest": "<1", "kinetic_energy_and_motion": "O 68%, Ge 18%"}, {"frequency_cm-1": 220, "symmetry": "B1", "area_percent_of_strongest": "<1", "kinetic_energy_and_motion": "O 96%; bends Ge₂O₇ groups"}, {"frequency_cm-1": 225, "symmetry": "B1", "area_percent_of_strongest": "<1", "kinetic_energy_and_motion": "O 47%, Ge 39%"}, {"frequency_cm-1": 232, "symmetry": "E", "area_percent_of_strongest": 3, "kinetic_energy_and_motion": "O 60%, Ge 26%; bends Ge₂O₇ groups"}, {"frequency_cm-1": 233, "symmetry": "B2", "area_percent_of_strongest": "<1", "kinetic_energy_and_motion": "O 42%, Ge 29%, Lu 28%; stretches Lu–O"}, {"frequency_cm-1": 242, "symmetry": "A1", "area_percent_of_strongest": 3, "kinetic_energy_and_motion": "Ge 58%, O 30%"}, {"frequency_cm-1": 247, "symmetry": "E", "area_percent_of_strongest": "<1", "kinetic_energy_and_motion": "O 58%, Ge 36%"}, {"frequency_cm-1": 252, "symmetry": "E", "area_percent_of_strongest": 5, "kinetic_energy_and_motion": "O 52%, Ge 34%"}, {"frequency_cm-1": 255, "symmetry": "A1", "area_percent_of_strongest": 3, "kinetic_energy_and_motion": "O 63%, Ge 30%; bends Ge₂O₇ groups"}, {"frequency_cm-1": 260, "symmetry": "B1", "area_percent_of_strongest": "<1", "kinetic_energy_and_motion": "O 59%, Ge 37%; bends Ge₂O₇ groups"}, {"frequency_cm-1": 261, "symmetry": "B2", "area_percent_of_strongest": 12, "kinetic_energy_and_motion": "O 48%, Ge 31%, Lu 20%; bends Ge₂O₇ groups"}, {"frequency_cm-1": 268, "symmetry": "E", "area_percent_of_strongest": 5, "kinetic_energy_and_motion": "O 65%, Ge 29%; bends Ge₂O₇ groups"}, {"frequency_cm-1": 276, "symmetry": "E", "area_percent_of_strongest": 4, "kinetic_energy_and_motion": "O 63%, Ge 26%; bends Ge₂O₇ groups"}, {"frequency_cm-1": 280, "symmetry": "E", "area_percent_of_strongest": "<1", "kinetic_energy_and_motion": "O 79%; bends Ge₂O₇ groups"}, {"frequency_cm-1": 288, "symmetry": "A1", "area_percent_of_strongest": 2, "kinetic_energy_and_motion": "O 87%; bends Ge₂O₇ groups"}, {"frequency_cm-1": 297, "symmetry": "B1", "area_percent_of_strongest": 3, "kinetic_energy_and_motion": "O 67%, Ge 25%; stretches Lu–O"}, {"frequency_cm-1": 312, "symmetry": "B2", "area_percent_of_strongest": "<1", "kinetic_energy_and_motion": "O 81%, Ge 18%; bends Ge₂O₇ groups"}, {"frequency_cm-1": 316, "symmetry": "E", "area_percent_of_strongest": "<1", "kinetic_energy_and_motion": "O 66%, Ge 31%; bends Ge₂O₇ groups"}, {"frequency_cm-1": 333, "symmetry": "A1", "area_percent_of_strongest": 4, "kinetic_energy_and_motion": "O 69%, Ge 31%; bends Ge₂O₇ groups"}, {"frequency_cm-1": 349, "symmetry": "E", "area_percent_of_strongest": "<1", "kinetic_energy_and_motion": "O 72%, Ge 26%; bends Ge₂O₇ groups"}, {"frequency_cm-1": 360, "symmetry": "B2", "area_percent_of_strongest": "<1", "kinetic_energy_and_motion": "O 71%, Ge 26%; bends Ge₂O₇ groups"}, {"frequency_cm-1": 371, "symmetry": "B1", "area_percent_of_strongest": 14, "kinetic_energy_and_motion": "O 95%; bends Ge₂O₇ groups"}, {"frequency_cm-1": 383, "symmetry": "A1", "area_percent_of_strongest": "<1", "kinetic_energy_and_motion": "O 87%; bends Ge₂O₇ groups"}, {"frequency_cm-1": 388, "symmetry": "B2", "area_percent_of_strongest": 2, "kinetic_energy_and_motion": "O 82%, Ge 17%; bends Ge₂O₇ groups"}, {"frequency_cm-1": 395, "symmetry": "E", "area_percent_of_strongest": 10, "kinetic_energy_and_motion": "O 88%; bends Ge₂O₇ groups"}, {"frequency_cm-1": 406, "symmetry": "E", "area_percent_of_strongest": "<1", "kinetic_energy_and_motion": "O 86%; bends Ge₂O₇ groups"}, {"frequency_cm-1": 429, "symmetry": "E", "area_percent_of_strongest": "<1", "kinetic_energy_and_motion": "O 92%; bends Ge₂O₇ groups"}, {"frequency_cm-1": 441, "symmetry": "A1", "area_percent_of_strongest": 16, "kinetic_energy_and_motion": "O 95%; bends Ge₂O₇ groups"}, {"frequency_cm-1": 443, "symmetry": "B2", "area_percent_of_strongest": "<1", "kinetic_energy_and_motion": "O 93%; bends Ge₂O₇ groups"}, {"frequency_cm-1": 451, "symmetry": "B1", "area_percent_of_strongest": 7, "kinetic_energy_and_motion": "O 86%; bends Ge₂O₇ groups"}, {"frequency_cm-1": 456, "symmetry": "A1", "area_percent_of_strongest": 34, "kinetic_energy_and_motion": "O 92%; bends Ge₂O₇ groups"}, {"frequency_cm-1": 459, "symmetry": "E", "area_percent_of_strongest": 2, "kinetic_energy_and_motion": "O 88%; bends Ge₂O₇ groups"}, {"frequency_cm-1": 483, "symmetry": "E", "area_percent_of_strongest": 2, "kinetic_energy_and_motion": "O 83%, Ge 16%; bends Ge₂O₇ groups"}, {"frequency_cm-1": 486, "symmetry": "E", "area_percent_of_strongest": "<1", "kinetic_energy_and_motion": "O 93%; bends Ge₂O₇ groups"}, {"frequency_cm-1": 489, "symmetry": "B1", "area_percent_of_strongest": 4, "kinetic_energy_and_motion": "O 96%; bends Ge₂O₇ groups"}, {"frequency_cm-1": 512, "symmetry": "B2", "area_percent_of_strongest": "<1", "kinetic_energy_and_motion": "O 78%, Ge 21%; bends Ge₂O₇ groups"}, {"frequency_cm-1": 526, "symmetry": "A1", "area_percent_of_strongest": 13, "kinetic_energy_and_motion": "O 71%, Ge 28%"}, {"frequency_cm-1": 535, "symmetry": "E", "area_percent_of_strongest": "<1", "kinetic_energy_and_motion": "O 83%, Ge 16%; bends Ge₂O₇ groups"}, {"frequency_cm-1": 540, "symmetry": "B2", "area_percent_of_strongest": 2, "kinetic_energy_and_motion": "O 83%, Ge 16%; stretches Lu–O"}, {"frequency_cm-1": 674, "symmetry": "A1", "area_percent_of_strongest": "<1", "kinetic_energy_and_motion": "O 87%; stretches Ge–O antisymmetrically"}, {"frequency_cm-1": 683, "symmetry": "B1", "area_percent_of_strongest": "<1", "kinetic_energy_and_motion": "O 87%; stretches Ge–O antisymmetrically"}, {"frequency_cm-1": 683, "symmetry": "E", "area_percent_of_strongest": "<1", "kinetic_energy_and_motion": "O 87%; stretches Ge–O antisymmetrically"}, {"frequency_cm-1": 708, "symmetry": "B2", "area_percent_of_strongest": 6, "kinetic_energy_and_motion": "O 87%; stretches Ge–O antisymmetrically"}, {"frequency_cm-1": 712, "symmetry": "E", "area_percent_of_strongest": "<1", "kinetic_energy_and_motion": "O 87%; stretches Ge–O antisymmetrically"}, {"frequency_cm-1": 750, "symmetry": "B1", "area_percent_of_strongest": 9, "kinetic_energy_and_motion": "O 90%; stretches Ge–O"}, {"frequency_cm-1": 775, "symmetry": "E", "area_percent_of_strongest": 2, "kinetic_energy_and_motion": "O 89%; stretches Ge–O"}, {"frequency_cm-1": 786, "symmetry": "A1", "area_percent_of_strongest": 20, "kinetic_energy_and_motion": "O 87%; stretches Ge–O antisymmetrically"}, {"frequency_cm-1": 796, "symmetry": "B2", "area_percent_of_strongest": 3, "kinetic_energy_and_motion": "O 87%; stretches Ge–O"}, {"frequency_cm-1": 800, "symmetry": "E", "area_percent_of_strongest": "<1", "kinetic_energy_and_motion": "O 91%; stretches Ge–O"}, {"frequency_cm-1": 811, "symmetry": "E", "area_percent_of_strongest": "<1", "kinetic_energy_and_motion": "O 90%; stretches Ge–O"}, {"frequency_cm-1": 825, "symmetry": "B2", "area_percent_of_strongest": 2, "kinetic_energy_and_motion": "O 94%; stretches Ge–O"}, {"frequency_cm-1": 835, "symmetry": "B1", "area_percent_of_strongest": 9, "kinetic_energy_and_motion": "O 88%; stretches Ge–O"}, {"frequency_cm-1": 846, "symmetry": "A1", "area_percent_of_strongest": 100, "kinetic_energy_and_motion": "O 94%; stretches Ge–O"}, {"frequency_cm-1": 850, "symmetry": "E", "area_percent_of_strongest": "<1", "kinetic_energy_and_motion": "O 90%; stretches Ge–O"}, {"frequency_cm-1": 889, "symmetry": "B1", "area_percent_of_strongest": 1, "kinetic_energy_and_motion": "O 96%; stretches Ge–O antisymmetrically"}, {"frequency_cm-1": 901, "symmetry": "E", "area_percent_of_strongest": "<1", "kinetic_energy_and_motion": "O 94%; stretches Ge–O antisymmetrically"}], "optical_modes_by_where_symmetry_allows_them": {"Raman": "16A1 + 17B1 + 16B2", "infrared": "16A2", "Raman and infrared": "32E"}, "mean_electronic_permittivity": 3.56}, "ground_state": {"method": "r²SCAN", "program": "dft", "energy_above_hull_meV_per_atom": 18, "magnetic_order": "none"}, "notes_on_the_results": {"notes": ["In the vibration at 846 cm⁻¹, with the largest move of an atom taken as 0.1 Å, the first-order changes of length include −0.01 to +0.11 Å for Ge–O (1.74 to 1.78 Å long, and changing most at 1.74) and −0.09 to 0.00 Å for Lu–O (2.18 to 2.51 Å long, and changing most at 2.18).", "For the three strongest lines, the sites with at least 15% of the kinetic energy are: O2 (61%) and O3 (25%) in the A1 line at 846 cm⁻¹; O4 (41%) and O1 (33%) in the A1 line at 456 cm⁻¹; O4 (72%) in the A1 line at 786 cm⁻¹. An element's sites are numbered in the structure's order.", "Polar modes are given at their transverse frequencies, with only the Raman area that is scattered within about 15 cm⁻¹ of those. Their longitudinal and oblique waves scatter at other frequencies, up to 912 cm⁻¹, and are left out of the lines, the total and the shares.", "A separate calculation of its harmonic spectrum, by frozen waves, found no imaginary mode at its own wavevectors.", "The remaining notes are on the crystal's structure and ground state.", "The crystal lies 18 meV per atom above another structure of this formula, one built by analogy with a form of Ho₂Ge₂O₇, in space group Fd-3m."]}, "run_times": {"this_property": ["r²SCAN DFPT Γ-point phonons, permittivity and Born charges with their ground state (44 atoms, 16 k-points, further k-points of its own for the field's response): 4.6 min on 16 vCPUs (AMD EPYC).", "r²SCAN DFPT Raman tensors and χ⁽²⁾ with their ground state (44 atoms, 18 k-points, further k-points of its own for the field's response): 4.8 min on 16 vCPUs (AMD EPYC).", "Together these used 2.5 vCPU-hours."]}}